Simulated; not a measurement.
{"formula": "CrCo2Ni5", "space_group": "Pbam", "property": "electric field gradients and quadrupole couplings", "method": {"name": "r²SCAN", "program": "our DFT code", "known_error": "In our tests on 74 crystals, none a known magnet or with a U, 83 quadrupole couplings lay typically 10% from the measured ones, but small ones can be far off, and in four salts with nearly degenerate d orbitals Fe's Mössbauer splittings were mostly 1.6 to 3 times too large."}, "notes": ["The gradients are for atoms at rest. Vzz is the tensor's principal value of largest size. A coupling is the size of eQVzz/h, for the isotope's tabulated quadrupole moment Q (Stone, IAEA, INDC(NDS)-0833, 2021). A site's number counts its element's sites in the structure's order.", "The gradients are those of the magnetic state, whose order, uneven filling of the orbitals or slight distortion can give a site a gradient or an asymmetry that the structure's symmetry forbids. Where it makes a site's atoms differ, the largest is given. An NQR line leaves out the hyperfine field of that order, which would split it.", "The remaining notes are on the crystal's structure and ground state.", "r²SCAN puts the magnetic metals Cr, Fe and Co too low in energy beside many of their compounds, so one that has been made can seem unstable, most of all where that element is among its competing phases.", "r²SCAN can give a metal moments that are too large, or that the real one lacks, and can choose the wrong order."], "caution": "Some of these results are doubtful; see the notes after them.", "structure": {"cell": {"a": 5.056, "b": 10.112, "c": 3.414}, "sites": [["Cr", "2a", 0, 0, 0], ["Co", "4h", 0.2571, 0.1278, 0.5], ["Ni", "2c", 0, 0.5, 0], ["Ni", "4g", -0.0033, 0.7513, 0], ["Ni", "4h", 0.2478, 0.3746, 0.5]], "relaxed_in": "r²SCAN", "starting_structure": "a calculated one from the Alexandria database"}, "values": {"sites": {"Cr": {"Vzz_1e21_V_per_m2": 1.02, "asymmetry": 0.57, "isotope": "53Cr", "quadrupole_coupling_size_MHz": 3.7, "highest_NQR_line_MHz": 1.95}, "Co": {"Vzz_1e21_V_per_m2": 4.68, "asymmetry": 0.31, "Vzz_axis": "along c", "isotope": "59Co", "quadrupole_coupling_size_MHz": 47.5, "highest_NQR_line_MHz": 10.1}, "Ni1": {"Vzz_1e21_V_per_m2": 2.45, "asymmetry": 0.55, "isotope": "61Ni", "quadrupole_coupling_size_MHz": 9.58, "highest_NQR_line_MHz": 5.02}, "Ni2": {"Vzz_1e21_V_per_m2": 1.43, "asymmetry": 0.76, "isotope": "61Ni", "quadrupole_coupling_size_MHz": 5.61, "highest_NQR_line_MHz": 3.07}, "Ni3": {"Vzz_1e21_V_per_m2": 1.27, "asymmetry": 0.88, "isotope": "61Ni", "quadrupole_coupling_size_MHz": 4.97, "highest_NQR_line_MHz": 2.79}}}, "ground_state": {"method": "r²SCAN", "program": "our DFT code", "energy_above_hull_meV_per_atom": 92, "magnetic_order": "ferrimagnetic"}, "notes_on_the_results": {"notes": ["By Löwdin's projections, Co's d orbitals hold 7.70 electrons, and dxy + dx²−y² − (dxz + dyz)/2 − dz² is +0.14, with z along the axis of Vzz. These counts move charge from anions to cations, so they compare only between sites with like neighbours, and to about 0.03 electron. A positive imbalance makes Vzz more positive, but uneven p orbitals, which aren't counted, often outweigh it.", "The gradient at Ni1, Ni2 and Ni3 is less sure than the known error says. In our repeats of gradients over 0.3 × 10²¹ V/m² that passed our other checks, our DFT code's and VASP's sizes differed by over a quarter at 17 of 48 sites of Ni and 12 of 44 of Ir, against 4% of all others.", "At Cr, Ni1, Ni2 and Ni3, a coarser mesh of k-points may change the gradient by up to a quarter, or by 0.04 × 10²¹ V/m² where it is small.", "Where the asymmetry is near 1, Vzz's sign and axis say little."]}, "run_times": {"this_property": ["Our DFT code, r²SCAN single point with electric field gradients, 2 runs (16 atoms, spin-polarised): 3.2 min (512 k-points) and 6.5 min (1,100 k-points) on 16 vCPUs (Intel Xeon).", "Our DFT code, r²SCAN single point (16 atoms, 512 k-points, spin-polarised): 3.6 min on 16 vCPUs (Intel Xeon).", "Together these used 3.6 vCPU-hours."]}}